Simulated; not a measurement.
{"series": "Wet etching by H₃PO₄, with 1 further water molecule: M(OH)₃–OM(OH)₃", "what_changes": "the element M", "about": "These values are gathered from the members' own records, and the series may have further members that aren't given here. A pair of members is compared in the methods that have both. The methods disagree on it if two put it in opposite orders, each by more than any stated margin, and it's otherwise too close to tell if one is within that margin. Signs are counted likewise. A percentage is null where the mean size is within the margin. Agreement between methods doesn't show that they're right.", "quantities": [{"quantity": "the free-energy barrier at 25 °C, in kJ/mol, as the largest rise from the separate reactants, their complex or an intermediate", "methods_and_checks": ["Each cluster is a free molecule, whose name gives the bond that breaks after a dash, or as atoms 1 and 2 of its SMILES, and one step's rate isn't a film's etch rate. The functionals' values are def2-TZVPD single points by PySCF 2.15.1, in SMD water unless another continuum is named, on B3LYP-D4's structures, which a learned potential proposed, and with B3LYP-D4's vibrations. Any CCSD(T) is Psi4 1.11's DLPNO, with MP2's correction to the basis limit and ωB97M-V's solvation. The separate reactants are the cluster alone, and the etchant with its waters, each at 1 mol/L but for water, which is pure. Every method's barrier is along the path whose top is the lowest found by ωB97M-V, though it may start from a minimum beside that path, and every method's highest free energy is on that same path, which needn't be the lowest by the other methods. These calculations missed their check against measurements. ωB97M-V's barriers are 13 kJ/mol (17%) off on average for molecules in water, and order 49 of 53 clearly different pairs rightly, but its differences are about as far off as the measured ones are large. Against films' etch rates it's 27 kJ/mol (30%) off for Si, Ge and their compounds, and 44 (54%) too low for metals' oxides. It orders only 24 of 35 clear pairs of films rightly, and wrongly makes nitride faster than silica in dilute HF, and Ge slower than Si in H₂O₂.", {"for": ["Sn(OH)₃–OSn(OH)₃", "Ti(OH)₃–OTi(OH)₃", "Zr(OH)₃–OZr(OH)₃", "Hf(OH)₃–OHf(OH)₃"], "about": "A metal starts with at most four neighbours here, fewer than it has in many solids, and so may react far more easily than its film. Its levels include its uptake of water, which is taken to be fast, so they aren't like for like with a nonmetal's. It can take up only the case's own few waters, which it shares with any second metal, so it may still have too few."}], "members": [{"member": "Si(OH)₃–OSi(OH)₃", "note": "Associative.", "ωB97M-V": 76.6, "PBE0-D3(BJ)": 80.3, "r²SCAN-D4": 75.6, "LC-ωPBE-D3(BJ)": 74.8, "ωB97M-V in C-PCM": 80.7}, {"member": "Ge(OH)₃–OGe(OH)₃", "note": "Associative.", "ωB97M-V": 40.2, "PBE0-D3(BJ)": 46.3, "r²SCAN-D4": 36.7, "LC-ωPBE-D3(BJ)": 40.9, "ωB97M-V in C-PCM": 34.3}, {"member": "Sn(OH)₃–OSn(OH)₃", "note": "Binding first. Its record lists a doubt.", "ωB97M-V": 48.4, "PBE0-D3(BJ)": 38.1, "r²SCAN-D4": 48.7, "LC-ωPBE-D3(BJ)": 44.8, "ωB97M-V in C-PCM": 71.0}, {"member": "Ti(OH)₃–OTi(OH)₃", "note": "Binding first. Its record lists a doubt.", "ωB97M-V": 48.4, "PBE0-D3(BJ)": 48.7, "r²SCAN-D4": 47.0, "LC-ωPBE-D3(BJ)": 47.2, "ωB97M-V in C-PCM": 57.8}, {"member": "Zr(OH)₃–OZr(OH)₃", "note": "Binding first.", "ωB97M-V": 58.6, "PBE0-D3(BJ)": 49.6, "r²SCAN-D4": 53.3, "LC-ωPBE-D3(BJ)": 52.4, "ωB97M-V in C-PCM": 91.5}, {"member": "Hf(OH)₃–OHf(OH)₃", "note": "Binding first.", "ωB97M-V": 59.7, "PBE0-D3(BJ)": 51.8, "r²SCAN-D4": 53.2, "LC-ωPBE-D3(BJ)": 54.9, "ωB97M-V in C-PCM": 86.5}], "agreement": {"margin": 4.0, "all methods": {"on_each_member's_sign": {"agree": 6, "disagree": 0}, "on_each_pair's_order": {"agree": 6, "disagree": 4, "too_close_to_tell": 5}}, "PBE0-D3(BJ) against ωB97M-V": {"on_each_member's_sign": {"agree": 6, "disagree": 0}, "on_each_pair's_order": {"agree": 8, "disagree": 1, "too_close_to_tell": 6}, "mean_difference": -2.85, "mean_absolute_difference_as_percent_of_the_mean_size": 11.2, "mean_absolute_difference_in_changes_between_members_as_percent_of_their_mean_size": 56.7}, "r²SCAN-D4 against ωB97M-V": {"on_each_member's_sign": {"agree": 6, "disagree": 0}, "on_each_pair's_order": {"agree": 13, "disagree": 0, "too_close_to_tell": 2}, "mean_difference": -2.9, "mean_absolute_difference_as_percent_of_the_mean_size": 5.4, "mean_absolute_difference_in_changes_between_members_as_percent_of_their_mean_size": 21.7}, "LC-ωPBE-D3(BJ) against ωB97M-V": {"on_each_member's_sign": {"agree": 6, "disagree": 0}, "on_each_pair's_order": {"agree": 12, "disagree": 0, "too_close_to_tell": 3}, "mean_difference": -2.82, "mean_absolute_difference_as_percent_of_the_mean_size": 5.5, "mean_absolute_difference_in_changes_between_members_as_percent_of_their_mean_size": 20.8}, "ωB97M-V in C-PCM against ωB97M-V": {"on_each_member's_sign": {"agree": 6, "disagree": 0}, "on_each_pair's_order": {"agree": 11, "disagree": 2, "too_close_to_tell": 2}, "mean_difference": 15.0, "mean_absolute_difference_as_percent_of_the_mean_size": 30.6, "mean_absolute_difference_in_changes_between_members_as_percent_of_their_mean_size": 121.8}}}, {"quantity": "the path's highest free energy above the separate reactants at 25 °C, in kJ/mol", "methods_and_checks": ["Each cluster is a free molecule, whose name gives the bond that breaks after a dash, or as atoms 1 and 2 of its SMILES, and one step's rate isn't a film's etch rate. The functionals' values are def2-TZVPD single points by PySCF 2.15.1, in SMD water unless another continuum is named, on B3LYP-D4's structures, which a learned potential proposed, and with B3LYP-D4's vibrations. Any CCSD(T) is Psi4 1.11's DLPNO, with MP2's correction to the basis limit and ωB97M-V's solvation. The separate reactants are the cluster alone, and the etchant with its waters, each at 1 mol/L but for water, which is pure. Every method's barrier is along the path whose top is the lowest found by ωB97M-V, though it may start from a minimum beside that path, and every method's highest free energy is on that same path, which needn't be the lowest by the other methods. These calculations missed their check against measurements. ωB97M-V's barriers are 13 kJ/mol (17%) off on average for molecules in water, and order 49 of 53 clearly different pairs rightly, but its differences are about as far off as the measured ones are large. Against films' etch rates it's 27 kJ/mol (30%) off for Si, Ge and their compounds, and 44 (54%) too low for metals' oxides. It orders only 24 of 35 clear pairs of films rightly, and wrongly makes nitride faster than silica in dilute HF, and Ge slower than Si in H₂O₂.", {"for": ["Sn(OH)₃–OSn(OH)₃", "Ti(OH)₃–OTi(OH)₃", "Zr(OH)₃–OZr(OH)₃", "Hf(OH)₃–OHf(OH)₃"], "about": "A metal starts with at most four neighbours here, fewer than it has in many solids, and so may react far more easily than its film. Its levels include its uptake of water, which is taken to be fast, so they aren't like for like with a nonmetal's. It can take up only the case's own few waters, which it shares with any second metal, so it may still have too few."}], "members": [{"member": "Si(OH)₃–OSi(OH)₃", "ωB97M-V": 72.0, "PBE0-D3(BJ)": 68.3, "r²SCAN-D4": 62.5, "LC-ωPBE-D3(BJ)": 70.5, "ωB97M-V in C-PCM": 70.2}, {"member": "Ge(OH)₃–OGe(OH)₃", "ωB97M-V": 32.6, "PBE0-D3(BJ)": 30.4, "r²SCAN-D4": 19.8, "LC-ωPBE-D3(BJ)": 32.7, "ωB97M-V in C-PCM": 27.3}, {"member": "Sn(OH)₃–OSn(OH)₃", "ωB97M-V": -23.5, "PBE0-D3(BJ)": -27.0, "r²SCAN-D4": -35.4, "LC-ωPBE-D3(BJ)": -24.7, "ωB97M-V in C-PCM": -13.8}, {"member": "Ti(OH)₃–OTi(OH)₃", "ωB97M-V": 4.0, "PBE0-D3(BJ)": 9.1, "r²SCAN-D4": -1.9, "LC-ωPBE-D3(BJ)": 3.5, "ωB97M-V in C-PCM": 11.7}, {"member": "Zr(OH)₃–OZr(OH)₃", "ωB97M-V": -39.8, "PBE0-D3(BJ)": -44.8, "r²SCAN-D4": -47.0, "LC-ωPBE-D3(BJ)": -44.8, "ωB97M-V in C-PCM": -23.7}, {"member": "Hf(OH)₃–OHf(OH)₃", "ωB97M-V": -48.1, "PBE0-D3(BJ)": -50.7, "r²SCAN-D4": -55.4, "LC-ωPBE-D3(BJ)": -51.9, "ωB97M-V in C-PCM": -52.5}], "agreement": {"margin": 4.0, "all methods": {"on_each_member's_sign": {"agree": 5, "disagree": 0, "too_close_to_tell": 1}, "on_each_pair's_order": {"agree": 15, "disagree": 0}}, "PBE0-D3(BJ) against ωB97M-V": {"on_each_member's_sign": {"agree": 5, "disagree": 0, "too_close_to_tell": 1}, "on_each_pair's_order": {"agree": 15, "disagree": 0}, "mean_difference": -1.98, "mean_absolute_difference_as_percent_of_the_mean_size": 10.0, "mean_absolute_difference_in_changes_between_members_as_percent_of_their_mean_size": 6.6}, "r²SCAN-D4 against ωB97M-V": {"on_each_member's_sign": {"agree": 5, "disagree": 0, "too_close_to_tell": 1}, "on_each_pair's_order": {"agree": 15, "disagree": 0}, "mean_difference": -9.1, "mean_absolute_difference_as_percent_of_the_mean_size": 24.8, "mean_absolute_difference_in_changes_between_members_as_percent_of_their_mean_size": 6.0}, "LC-ωPBE-D3(BJ) against ωB97M-V": {"on_each_member's_sign": {"agree": 5, "disagree": 0, "too_close_to_tell": 1}, "on_each_pair's_order": {"agree": 15, "disagree": 0}, "mean_difference": -1.98, "mean_absolute_difference_as_percent_of_the_mean_size": 5.5, "mean_absolute_difference_in_changes_between_members_as_percent_of_their_mean_size": 4.2}, "ωB97M-V in C-PCM against ωB97M-V": {"on_each_member's_sign": {"agree": 5, "disagree": 0, "too_close_to_tell": 1}, "on_each_pair's_order": {"agree": 15, "disagree": 0}, "mean_difference": 3.67, "mean_absolute_difference_as_percent_of_the_mean_size": 20.5, "mean_absolute_difference_in_changes_between_members_as_percent_of_their_mean_size": 18.8}}}, {"quantity": "the free energy of the whole reaction with the neutral reagent, between separate molecules with no explicit water at 25 °C, in kJ/mol", "methods_and_checks": ["Each cluster is a free molecule, whose name gives the bond that breaks after a dash, or as atoms 1 and 2 of its SMILES, and one step's rate isn't a film's etch rate. The functionals' values are def2-TZVPD single points by PySCF 2.15.1, in SMD water unless another continuum is named, on B3LYP-D4's structures, which a learned potential proposed, and with B3LYP-D4's vibrations. Any CCSD(T) is Psi4 1.11's DLPNO, with MP2's correction to the basis limit and ωB97M-V's solvation. The separate reactants are the cluster alone, and the etchant with its waters, each at 1 mol/L but for water, which is pure.", "Against eight measured equilibria, ωB97M-V's net reactions are 28 kJ/mol (109%) too favourable for the four in which HF replaces a borate's OH, and 6 (47%) off on average for the rest."], "members": [{"member": "Si(OH)₃–OSi(OH)₃", "ωB97M-V": 7.5, "PBE0-D3(BJ)": 7.2, "r²SCAN-D4": 7.6, "LC-ωPBE-D3(BJ)": 7.4, "CCSD(T)": 7.5, "ωB97M-V in C-PCM": 6.6}, {"member": "Ge(OH)₃–OGe(OH)₃", "ωB97M-V": -1.2, "PBE0-D3(BJ)": -1.5, "r²SCAN-D4": -0.5, "LC-ωPBE-D3(BJ)": -1.7, "CCSD(T)": -0.3, "ωB97M-V in C-PCM": 4.0}, {"member": "Sn(OH)₃–OSn(OH)₃", "ωB97M-V": -15.8, "PBE0-D3(BJ)": -16.9, "r²SCAN-D4": -14.6, "LC-ωPBE-D3(BJ)": -17.3, "CCSD(T)": -12.1, "ωB97M-V in C-PCM": -7.7}, {"member": "Ti(OH)₃–OTi(OH)₃", "ωB97M-V": -0.7, "PBE0-D3(BJ)": 0.1, "r²SCAN-D4": 2.4, "LC-ωPBE-D3(BJ)": -2.8, "CCSD(T)": 10.0, "ωB97M-V in C-PCM": 4.9}, {"member": "Zr(OH)₃–OZr(OH)₃", "ωB97M-V": -19.7, "PBE0-D3(BJ)": -18.8, "r²SCAN-D4": -15.9, "LC-ωPBE-D3(BJ)": -23.1, "CCSD(T)": -13.1, "ωB97M-V in C-PCM": -10.2}, {"member": "Hf(OH)₃–OHf(OH)₃", "ωB97M-V": -20.6, "PBE0-D3(BJ)": -20.7, "r²SCAN-D4": -17.9, "LC-ωPBE-D3(BJ)": -24.4, "CCSD(T)": -14.8, "ωB97M-V in C-PCM": -9.7}], "agreement": {"margin": 4.0, "all methods": {"on_each_member's_sign": {"agree": 4, "disagree": 0, "too_close_to_tell": 2}, "on_each_pair's_order": {"agree": 9, "disagree": 0, "too_close_to_tell": 6}}, "PBE0-D3(BJ) against ωB97M-V": {"on_each_member's_sign": {"agree": 4, "disagree": 0, "too_close_to_tell": 2}, "on_each_pair's_order": {"agree": 11, "disagree": 0, "too_close_to_tell": 4}, "mean_difference": -0.0167, "mean_absolute_difference_as_percent_of_the_mean_size": 5.3, "mean_absolute_difference_in_changes_between_members_as_percent_of_their_mean_size": 6.4}, "r²SCAN-D4 against ωB97M-V": {"on_each_member's_sign": {"agree": 4, "disagree": 0, "too_close_to_tell": 2}, "on_each_pair's_order": {"agree": 11, "disagree": 0, "too_close_to_tell": 4}, "mean_difference": 1.93, "mean_absolute_difference_as_percent_of_the_mean_size": 17.7, "mean_absolute_difference_in_changes_between_members_as_percent_of_their_mean_size": 12.8}, "LC-ωPBE-D3(BJ) against ωB97M-V": {"on_each_member's_sign": {"agree": 4, "disagree": 0, "too_close_to_tell": 2}, "on_each_pair's_order": {"agree": 12, "disagree": 0, "too_close_to_tell": 3}, "mean_difference": -1.9, "mean_absolute_difference_as_percent_of_the_mean_size": 17.4, "mean_absolute_difference_in_changes_between_members_as_percent_of_their_mean_size": 13.1}, "CCSD(T) against ωB97M-V": {"on_each_member's_sign": {"agree": 4, "disagree": 0, "too_close_to_tell": 2}, "on_each_pair's_order": {"agree": 10, "disagree": 0, "too_close_to_tell": 5}, "mean_difference": 4.62, "mean_absolute_difference_as_percent_of_the_mean_size": 42.3, "mean_absolute_difference_in_changes_between_members_as_percent_of_their_mean_size": 34.3}, "ωB97M-V in C-PCM against ωB97M-V": {"on_each_member's_sign": {"agree": 4, "disagree": 0, "too_close_to_tell": 2}, "on_each_pair's_order": {"agree": 9, "disagree": 0, "too_close_to_tell": 6}, "mean_difference": 6.4, "mean_absolute_difference_as_percent_of_the_mean_size": 61.4, "mean_absolute_difference_in_changes_between_members_as_percent_of_their_mean_size": 35.1}}}]}